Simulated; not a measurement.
{"formula": "Pb2ZrTiO6", "space_group": "R3m", "property": "point defect", "of": {"defect": "F on O's site", "site": ["O", "9b", 0.1667, 0.8333, 0.2936]}, "method": {"name": "HSE06 supercell at one k-point, with the atoms relaxed from where r²SCAN left them after a search in PBEsol, and corrected for its size, with r²SCAN's changes of energy in a larger supercell of 130 atoms", "program": "VASP 6.6.1, with our DFT code for the band gap and the permittivities, and pydefect 0.10.1 for the correction", "known_error": "Twenty donors' levels were 0.13 eV from measured ones on average, but the eight deeper than 0.1 eV were 0.3 off and the worst 1.2; those tests had no larger supercell and no relaxation in the hybrid."}, "notes": ["Only the nearest neighbours are listed, so longer bonds may be left out. An element's sites are numbered in the order in which the structure lists them.", "In such a compound of Pb and Ti, HSE06's gap may be too wide as well as too narrow, and the levels' depths err with it.", "The remaining notes are on the crystal's structure and ground state.", "In a wide-gap oxide of Ti, V, Nb, Ta, Mo or W, the gap in r²SCAN is typically 0 to 15% below the measured edge of absorption, by our tests."], "caution": "Some of these results are doubtful; see the notes after them.", "structure": {"cell": {"a": 5.735, "c": 14.245}, "sites": [["Pb", "3a", 0, 0, 0], ["Pb", "3a", 0, 0, 0.4975], ["Zr", "3a", 0, 0, 0.7296], ["Ti", "3a", 0, 0, 0.2297], ["O", "9b", 0.1667, 0.8333, 0.2936], ["O", "9b", 0.1768, 0.8232, 0.7987]], "relaxed_in": "r²SCAN", "starting_structure": "a calculated one from the Materials Project"}, "values": {"host_band_gap_eV": 3.9, "stable_charges": [1, 0], "further_charges_may_be_stable": true, "transition_levels": [{"charges": "+1/0", "above_valence_band_eV": 3.1, "below_conduction_band_eV": 0.81}], "capture_of_a_carrier": {"charge_before": 0, "captures": "hole", "zero_phonon_line_eV": 3.1, "relaxation_energy_eV": 1.05, "mean_phonon_energy_meV": 80, "huang_rhys_factor": null, "classical_barrier_to_nonradiative_capture_eV": 0.99, "emission_peak_if_radiative_eV": 2.04, "emission_width_at_300_K_eV": 0.71}}, "ground_state": {"method": "r²SCAN", "program": "our DFT code", "energy_above_hull_meV_per_atom": 31, "magnetic_order": "none"}, "notes_on_the_results": {"notes": ["Charges from +1 to −1 were calculated, in a supercell of 60 atoms whose images lie 10.0 Å apart. There, at one mean-value k-point, away from Γ, VASP relaxed 17 defect structures with PBEsol, and then, with r²SCAN, the best at each charge that the defect held. A relaxation stops, often at its first step in the second functional, once it is predicted to gain under 4 meV more in the first or 8 meV in the second, and that gain is counted. One that runs out of steps may have up to 50 meV left. The size correction (after Kumagai and Oba) uses a static permittivity of 30 to 171 by axis. Each of two sites of O had its own search through the charges. The numbers here are for the site O1, on which the defect costs least in r²SCAN, to within 0.05 eV, at a charge of 0.", "VASP then relaxed the perfect cell and two of the defect's structures in HSE06, on the same lattice. The perfect cell's atoms moved by up to 0.03 Å, which gained 0.04 eV, and the defect's structures were given the same moves beforehand. The valence-band top is the perfect cell's highest level, moved by r²SCAN's step from its k-point to the true top. The gap of 3.90 eV is HSE06's by our DFT code on r²SCAN's structure, plus the 0.02 eV by which relaxing widened it at the cell's k-point. These values leave out spin–orbit coupling, which narrows the ground state's gap by 0.04 eV.", "With r²SCAN, VASP also relaxed the states that are stable or nearly so in a larger supercell, of 130 atoms whose images lie 12.8 Å apart, and corrected them likewise. That changed their energies by +0.02 eV at +1 and +0.01 eV at 0. HSE06 wasn't run in that cell, and its energies at those charges are given the same changes.", "As the Fermi level rises through the gap, the defect's charge goes from +1 to 0. (+1/0) lies 3.10 eV above the valence-band top and 0.81 eV below the conduction-band bottom. No negative state was found to be stable in the gap (but no starting structure put a second electron into the first one's distortion).", "Counting from the valence-band top, the study from r²SCAN's energies, in HSE06's gap of 3.88 eV on r²SCAN's structure, has (+1/0) at 3.26 eV. That study's energy at a charge of 0 isn't plain r²SCAN's, whose self-interaction tends to spread a carrier. The trapped electron's energy is taken from its orbital, as calculated in the same structure without that carrier.", "At a charge of +1, it has 1 Ti at 2.12 Å and 1 Zr at 2.28 Å, where O had 1 Ti at 1.88 Å and 1 Zr at 2.22 Å. At a charge of 0, with one unpaired electron and 93% of the atoms' spin on one Ti, it has 1 Ti at 2.10 Å and 1 Zr at 2.23 Å, where O had 1 Ti at 1.88 Å and 1 Zr at 2.22 Å.", "The defect's own relaxation in HSE06 gained 0.03 eV at +1 and 0.03 eV at 0. With self-interaction taken out, the study in r²SCAN traps an electron 0.63 eV from the conduction-band bottom, at a charge of 0. Methods can differ by half an eV or more on such a carrier, even on one structure.", "At a charge of 0 the defect can capture a hole from the valence-band top, which frees 3.10 eV. The atoms then move, by 3.9 amu^½ Å in mass-weighted distance, and give 1.05 eV to phonons, so the emission peaks at 2.04 eV. Of that relaxation, 0.32 eV is the correction for the cell's size, mostly for the ions' polarisation beyond it. The motion and its forces are only those within the cell. By the forces that set off that motion, the phonons' mean energy is 80 meV, and so the Huang–Rhys factor is 13. That makes the band 0.68 eV wide at half its height in the cold, and 0.71 eV at 300 K. The two states' parabolas cross 0.99 eV up, which is the classical barrier to capture without light. Any error in HSE06's gap passes into these energies. Stiff modes rule the phonons' mean energy, and far softer ones the atoms' motion, so that Huang–Rhys factor can't be trusted. In our one test, HSE06 put the emission of C in GaN 0.6 eV too low.", "The levels on the other site are only for information, and are from r²SCAN's energies in the first supercell, counted from HSE06's valence-band top. On O2 it costs 0.05 eV less in mid-gap, and has (+1/0) at 3.39 eV.", "The remaining notes are on the crystal's structure and ground state.", "Another structure of this formula, one from the Materials Project in space group P4mm, lies 10 meV per atom below the crystal."]}, "run_times": {"this_property": ["Our DFT code, r²SCAN single point (10 atoms, 4×4×4 k-mesh): 6 s on 4 vCPUs (AMD EPYC).", "Our DFT code, HSE06 single point with band energies (10 atoms, 50 k-points, bands at 3 k-points): 34 s on 16 vCPUs (AMD EPYC).", "Our DFT code, r²SCAN single point with band energies (10 atoms, 5×5×5 k-mesh, bands at 4 k-points): 7 s on 4 vCPUs (AMD EPYC).", "Our DFT code, r²SCAN DFPT Γ-point phonons, permittivity and Born charges with their ground state (10 atoms, 4×4×4 k-mesh, 4×4×4 k-mesh for the density and further k-points of its own for the field's response): 17 s on 16 vCPUs (AMD EPYC).", "Our DFT code, r²SCAN DFPT Γ-point phonons with their ground state (10 atoms, 320 k-points): 36 s on 16 vCPUs (AMD EPYC).", "pydefect, finite-size charge corrections, 26 runs: 2 to 5 s each on 4 vCPUs, summing to 75 s.", "Its runs, timed or not, include those on the perfect crystal, and the semilocal search for the defect's structures."]}}